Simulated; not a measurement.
{"material": "amorphous Ta₀.₇Ca₀.₃O₂.₀₅ on 4H-SiC", "family": "amorphous insulators on GaN and silicon carbide", "design": {"channel": "4H-SiC", "host": "Ta", "guest": "Ca", "share": 0.3, "nitrogen": 0}, "what": "one periodic stack of amorphous Ta₀.₇Ca₀.₃O₂.₀₅ and 4H-SiC(0001), with two interfaces", "formula": "Ca9Ta22C120H24O76Si120", "method": "Quenched from the melt with the learned potential PET-MAD, and partly relaxed in r²SCAN with the channel's inner planes held. The barriers use this stack's line-up, HSE06 edges for the channel, and dielectric-dependent PBE0 edges for the vibrating glass. The channel is two mirrored halves, whose backs are capped with hydrogen and face each other across a gap.", "check_against_measurements": {"summary": "Barriers for holes were compared with 18 photoemission values from three groups, mostly of simple oxides on GaN. A change of insulator within one group's values was 0.63 eV off, against 1.03 eV for predicting no change, but among the metal oxides alone it was hardly better than predicting no change. Barriers for electrons failed the same check (1.6 eV off, no better than no change), and oxynitrides, the interface's own dipole and the other properties are unchecked.", "properties": {"barrier for holes": {"bar": "missed, with an error in a change of 0.63 eV, where 0.5 was allowed and predicting no change gives 1.03", "least_change_taken_as_resolved": "0.65 eV"}}, "failed": {"barrier for electrons": "an error in a change of 1.63 eV, against a bar of 0.50 and 1.60 for predicting no change"}}, "known_limit": "Against 12 measured cases on GaN and SiC, ten of this method's conduction edges were within about 0.8 eV, as often high as low. MgO's was about 3 eV too low, and that of an oxide of Al and Ti 1.5 eV too high. So a change in the barrier for electrons between insulators was no better than predicting none.", "caveats": ["By our own rule, a cell is partly crystallised if its cations' strongest Bragg peak is over half a perfect crystal's. Glassy ones have 0.15 to 0.4 of it, and some lie between.", "The hybrid's gaps of these glasses can miss those of real films by about 2 eV either way. Silica's is 9.9 eV against a measured 8.9 (Afanas'ev and Stesmans, 2000), and MgO's barriers on GaN are 2.3 eV for holes and 0.1 for electrons, against a measured 1.2 and 2.8 (Supardan and colleagues, 2019)."], "quench_ps": 14.4, "partly_crystallised": false, "strongest_bragg_peak_of_the_cations": 0.205, "barriers_ev": {"electrons": 0.197, "holes": 2.686}, "r2scan_gap_at_one_k_point_ev": 2.146, "largest_force_left_ev_angstrom": 0.072, "structure_from_learned_potential": {"lattice_angstrom": [[9.228, 5.328, 0.0], [-9.228, 5.328, 0.0], [0.0, 0.0, 46.214]], "sites_fractional": [["Si", 0.9981, 0.501, 0.5927], ["Si", 0.1648, 0.833, 0.5929], ["Si", 0.9968, 0.0005, 0.5927], ["Si", 0.1661, 0.3322, 0.5928], ["Si", 0.3254, 0.6595, 0.5927], ["Si", 0.3325, 0.169, 0.5954], ["Si", 0.498, 0.4989, 0.5932], ["Si", 0.6584, 0.8283, 0.5958], ["Si", 0.4941, 0.9943, 0.596], ["Si", 0.6652, 0.3303, 0.5923], ["Si", 0.8353, 0.6657, 0.5933], ["Si", 0.8303, 0.165, 0.5924], ["C", 0.1617, 0.666, 0.5788], ["C", 0.3315, 0.0012, 0.5809], ["C", 0.1657, 0.1656, 0.5795], ["C", 0.3319, 0.496, 0.5788], ["C", 0.4953, 0.8301, 0.5802], ["C", 0.4991, 0.3324, 0.58], ["C", 0.6666, 0.6657, 0.5806], ["C", 0.8278, 0.9969, 0.5802], ["C", 0.6626, 0.1622, 0.5799], ["C", 0.8313, 0.4981, 0.579], ["C", 0.9986, 0.8342, 0.5796], ["C", 0.999, 0.3337, 0.5798], ["Si", 0.1658, 0.6667, 0.5384], ["Si", 0.3332, 0.0004, 0.5394], ["Si", 0.167, 0.1664, 0.5388], ["Si", 0.3333, 0.4992, 0.5384], ["Si", 0.4995, 0.8332, 0.5394], ["Si", 0.4996, 0.333, 0.5389], ["Si", 0.6664, 0.6667, 0.5392], ["Si", 0.8316, 0.999, 0.539], ["Si", 0.6654, 0.1651, 0.5389], ["Si", 0.833, 0.4998, 0.5384], ["Si", 0.9999, 0.8337, 0.5387], ["Si", 0.0001, 0.3337, 0.5386], ["C", 0.1667, 0.5, 0.525], ["C", 0.3333, 0.8333, 0.525], ["C", 0.1667, 1.0, 0.525], ["C", 0.3333, 0.3333, 0.525], ["C", 0.5, 0.6667, 0.525], ["C", 0.5, 0.1667, 0.525], ["C", 0.6667, 0.5, 0.525], ["C", 0.8333, 0.8333, 0.525], ["C", 0.6667, 1.0, 0.525], ["C", 0.8333, 0.3333, 0.525], ["C", 0.0, 0.6667, 0.525], ["C", 0.0, 0.1667, 0.525], ["Si", 0.1667, 0.5, 0.484], ["Si", 0.3333, 0.8333, 0.484], ["Si", 0.1667, 1.0, 0.484], ["Si", 0.3333, 0.3333, 0.484], ["Si", 0.5, 0.6667, 0.484], ["Si", 0.5, 0.1667, 0.484], ["Si", 0.6667, 0.5, 0.484], ["Si", 0.8333, 0.8333, 0.484], ["Si", 0.6667, 1.0, 0.484], ["Si", 0.8333, 0.3333, 0.484], ["Si", 0.0, 0.6667, 0.484], ["Si", 0.0, 0.1667, 0.484], ["C", 0.1667, 0.6667, 0.4704], ["C", 0.3333, 0.0, 0.4704], ["C", 0.1667, 0.1667, 0.4704], ["C", 0.3333, 0.5, 0.4704], ["C", 0.5, 0.8333, 0.4704], ["C", 0.5, 0.3333, 0.4704], ["C", 0.6667, 0.6667, 0.4704], ["C", 0.8333, 0.0, 0.4704], ["C", 0.6667, 0.1667, 0.4704], ["C", 0.8333, 0.5, 0.4704], ["C", 0.0, 0.8333, 0.4704], ["C", 0.0, 0.3333, 0.4704], ["Si", 0.1667, 0.6667, 0.4295], ["Si", 0.3333, 0.0, 0.4295], ["Si", 0.1667, 0.1667, 0.4295], ["Si", 0.3333, 0.5, 0.4295], ["Si", 0.5, 0.8333, 0.4295], ["Si", 0.5, 0.3333, 0.4295], ["Si", 0.6667, 0.6667, 0.4295], ["Si", 0.8333, 0.0, 0.4295], ["Si", 0.6667, 0.1667, 0.4295], ["Si", 0.8333, 0.5, 0.4295], ["Si", 0.0, 0.8333, 0.4295], ["Si", 0.0, 0.3333, 0.4295], ["C", 1.0, 0.5, 0.416], ["C", 0.1667, 0.8333, 0.416], ["C", 0.0, 0.0, 0.416], ["C", 0.1667, 0.3333, 0.416], ["C", 0.3333, 0.6667, 0.416], ["C", 0.3333, 0.1667, 0.416], ["C", 0.5, 0.5, 0.416], ["C", 0.6667, 0.8333, 0.416], ["C", 0.5, 1.0, 0.416], ["C", 0.6667, 0.3333, 0.416], ["C", 0.8333, 0.6667, 0.416], ["C", 0.8333, 0.1667, 0.416], ["Si", 1.0, 0.5, 0.3751], ["Si", 0.1667, 0.8333, 0.3751], ["Si", 0.0, 0.0, 0.3751], ["Si", 0.1667, 0.3333, 0.3751], ["Si", 0.3333, 0.6667, 0.3751], ["Si", 0.3333, 0.1667, 0.3751], ["Si", 0.5, 0.5, 0.3751], ["Si", 0.6667, 0.8333, 0.3751], ["Si", 0.5, 1.0, 0.3751], ["Si", 0.6667, 0.3333, 0.3751], ["Si", 0.8333, 0.6667, 0.3751], ["Si", 0.8333, 0.1667, 0.3751], ["C", 0.1667, 0.6667, 0.3614], ["C", 0.3333, 0.0, 0.3614], ["C", 0.1667, 0.1667, 0.3614], ["C", 0.3333, 0.5, 0.3614], ["C", 0.5, 0.8333, 0.3614], ["C", 0.5, 0.3333, 0.3614], ["C", 0.6667, 0.6667, 0.3614], ["C", 0.8333, 0.0, 0.3614], ["C", 0.6667, 0.1667, 0.3614], ["C", 0.8333, 0.5, 0.3614], ["C", 0.0, 0.8333, 0.3614], ["C", 0.0, 0.3333, 0.3614], ["H", 0.1667, 0.6667, 0.3383], ["H", 0.3333, 0.0, 0.3383], ["H", 0.1667, 0.1667, 0.3383], ["H", 0.3333, 0.5, 0.3383], ["H", 0.5, 0.8333, 0.3383], ["H", 0.5, 0.3333, 0.3383], ["H", 0.6667, 0.6667, 0.3383], ["H", 0.8333, 0.0, 0.3383], ["H", 0.6667, 0.1667, 0.3383], ["H", 0.8333, 0.5, 0.3383], ["H", 0.0, 0.8333, 0.3383], ["H", 0.0, 0.3333, 0.3383], ["Si", 0.0014, 0.5038, 1.0], ["Si", 0.1673, 0.8348, 0.998], ["Si", 0.0014, 0.0064, 0.9979], ["Si", 0.1664, 0.3368, 0.0005], ["Si", 0.3397, 0.6707, 0.9996], ["Si", 0.333, 0.1666, 0.0], ["Si", 0.5013, 0.5026, 0.9997], ["Si", 0.6691, 0.8359, 0.0018], ["Si", 0.4988, 0.002, 0.9997], ["Si", 0.6707, 0.3317, 0.9992], ["Si", 0.8346, 0.6654, 0.0003], ["Si", 0.8336, 0.1661, 0.9991], ["C", 0.1708, 0.6703, 0.0125], ["C", 0.3314, 0.9995, 0.0134], ["C", 0.1673, 0.1695, 0.0131], ["C", 0.3344, 0.5016, 0.0134], ["C", 0.5018, 0.8367, 0.014], ["C", 0.5012, 0.3346, 0.0125], ["C", 0.6682, 0.6669, 0.0138], ["C", 0.8364, 0.0023, 0.0136], ["C", 0.6677, 0.1648, 0.0135], ["C", 0.835, 0.5007, 0.0142], ["C", 0.0016, 0.8373, 0.0118], ["C", 0.999, 0.3351, 0.0132], ["Si", 0.1676, 0.6678, 0.0539], ["Si", 0.3326, 0.9994, 0.0542], ["Si", 0.1666, 0.1668, 0.0542], ["Si", 0.3335, 0.5002, 0.0544], ["Si", 0.5001, 0.8342, 0.0546], ["Si", 0.5002, 0.3336, 0.0539], ["Si", 0.667, 0.6663, 0.0546], ["Si", 0.8342, 0.0007, 0.0544], ["Si", 0.667, 0.1661, 0.0542], ["Si", 0.8335, 0.4999, 0.0545], ["Si", 0.0006, 0.8346, 0.0537], ["Si", 0.9993, 0.3336, 0.0542], ["C", 0.1667, 0.5, 0.068], ["C", 0.3333, 0.8333, 0.068], ["C", 0.1667, 1.0, 0.068], ["C", 0.3333, 0.3333, 0.068], ["C", 0.5, 0.6667, 0.068], ["C", 0.5, 0.1667, 0.068], ["C", 0.6667, 0.5, 0.068], ["C", 0.8333, 0.8333, 0.068], ["C", 0.6667, 1.0, 0.068], ["C", 0.8333, 0.3333, 0.068], ["C", 0.0, 0.6667, 0.068], ["C", 0.0, 0.1667, 0.068], ["Si", 0.1667, 0.5, 0.109], ["Si", 0.3333, 0.8333, 0.109], ["Si", 0.1667, 1.0, 0.109], ["Si", 0.3333, 0.3333, 0.109], ["Si", 0.5, 0.6667, 0.109], ["Si", 0.5, 0.1667, 0.109], ["Si", 0.6667, 0.5, 0.109], ["Si", 0.8333, 0.8333, 0.109], ["Si", 0.6667, 1.0, 0.109], ["Si", 0.8333, 0.3333, 0.109], ["Si", 0.0, 0.6667, 0.109], ["Si", 0.0, 0.1667, 0.109], ["C", 0.1667, 0.6667, 0.1226], ["C", 0.3333, 0.0, 0.1226], ["C", 0.1667, 0.1667, 0.1226], ["C", 0.3333, 0.5, 0.1226], ["C", 0.5, 0.8333, 0.1226], ["C", 0.5, 0.3333, 0.1226], ["C", 0.6667, 0.6667, 0.1226], ["C", 0.8333, 0.0, 0.1226], ["C", 0.6667, 0.1667, 0.1226], ["C", 0.8333, 0.5, 0.1226], ["C", 0.0, 0.8333, 0.1226], ["C", 0.0, 0.3333, 0.1226], ["Si", 0.1667, 0.6667, 0.1635], ["Si", 0.3333, 0.0, 0.1635], ["Si", 0.1667, 0.1667, 0.1635], ["Si", 0.3333, 0.5, 0.1635], ["Si", 0.5, 0.8333, 0.1635], ["Si", 0.5, 0.3333, 0.1635], ["Si", 0.6667, 0.6667, 0.1635], ["Si", 0.8333, 0.0, 0.1635], ["Si", 0.6667, 0.1667, 0.1635], ["Si", 0.8333, 0.5, 0.1635], ["Si", 0.0, 0.8333, 0.1635], ["Si", 0.0, 0.3333, 0.1635], ["C", 1.0, 0.5, 0.177], ["C", 0.1667, 0.8333, 0.177], ["C", 0.0, 0.0, 0.177], ["C", 0.1667, 0.3333, 0.177], ["C", 0.3333, 0.6667, 0.177], ["C", 0.3333, 0.1667, 0.177], ["C", 0.5, 0.5, 0.177], ["C", 0.6667, 0.8333, 0.177], ["C", 0.5, 1.0, 0.177], ["C", 0.6667, 0.3333, 0.177], ["C", 0.8333, 0.6667, 0.177], ["C", 0.8333, 0.1667, 0.177], ["Si", 1.0, 0.5, 0.2179], ["Si", 0.1667, 0.8333, 0.2179], ["Si", 0.0, 0.0, 0.2179], ["Si", 0.1667, 0.3333, 0.2179], ["Si", 0.3333, 0.6667, 0.2179], ["Si", 0.3333, 0.1667, 0.2179], ["Si", 0.5, 0.5, 0.2179], ["Si", 0.6667, 0.8333, 0.2179], ["Si", 0.5, 1.0, 0.2179], ["Si", 0.6667, 0.3333, 0.2179], ["Si", 0.8333, 0.6667, 0.2179], ["Si", 0.8333, 0.1667, 0.2179], ["C", 0.1667, 0.6667, 0.2316], ["C", 0.3333, 0.0, 0.2316], ["C", 0.1667, 0.1667, 0.2316], ["C", 0.3333, 0.5, 0.2316], ["C", 0.5, 0.8333, 0.2316], ["C", 0.5, 0.3333, 0.2316], ["C", 0.6667, 0.6667, 0.2316], ["C", 0.8333, 0.0, 0.2316], ["C", 0.6667, 0.1667, 0.2316], ["C", 0.8333, 0.5, 0.2316], ["C", 0.0, 0.8333, 0.2316], ["C", 0.0, 0.3333, 0.2316], ["H", 0.1667, 0.6667, 0.2547], ["H", 0.3333, 0.0, 0.2547], ["H", 0.1667, 0.1667, 0.2547], ["H", 0.3333, 0.5, 0.2547], ["H", 0.5, 0.8333, 0.2547], ["H", 0.5, 0.3333, 0.2547], ["H", 0.6667, 0.6667, 0.2547], ["H", 0.8333, 0.0, 0.2547], ["H", 0.6667, 0.1667, 0.2547], ["H", 0.8333, 0.5, 0.2547], ["H", 0.0, 0.8333, 0.2547], ["H", 0.0, 0.3333, 0.2547], ["O", 0.0089, 0.528, 0.9648], ["Ca", 0.0124, 0.5911, 0.7794], ["O", 0.0122, 0.9791, 0.7367], ["Ca", 0.6688, 0.1009, 0.927], ["O", 0.1677, 0.6763, 0.6788], ["O", 0.5073, 0.5211, 0.9638], ["O", 0.6642, 0.212, 0.7437], ["Ca", 0.1306, 0.4773, 0.7073], ["O", 0.8524, 0.0145, 0.6795], ["O", 0.7065, 0.2419, 0.8803], ["Ta", 0.6972, 0.9251, 0.7057], ["O", 0.115, 0.1378, 0.787], ["O", 0.6745, 0.4829, 0.7342], ["O", 0.6637, 0.8293, 0.9666], ["O", 0.1618, 0.8321, 0.9612], ["O", 0.7666, 0.3708, 0.7954], ["O", 0.8611, 0.6705, 0.8055], ["Ta", 0.9483, 0.7256, 0.8407], ["O", 0.4916, 0.4938, 0.6291], ["Ta", 0.0951, 0.8805, 0.7172], ["Ca", 0.6969, 0.6724, 0.6575], ["Ca", 0.6485, 0.4992, 0.7847], ["O", 0.6458, 0.8143, 0.6308], ["O", 0.7816, 0.7349, 0.8609], ["O", 0.6796, 0.3239, 0.628], ["Ta", 0.3481, 0.5841, 0.7833], ["O", 0.3631, 0.7616, 0.7957], ["Ta", 0.2868, 0.2149, 0.8078], ["Ta", 0.788, 0.7996, 0.8985], ["O", 0.1511, 0.3334, 0.9647], ["Ta", 0.0056, 0.1578, 0.6555], ["Ta", 0.0231, 0.1962, 0.9381], ["O", 0.1614, 0.3167, 0.6286], ["O", 0.1688, 0.1994, 0.6765], ["O", 0.3127, 0.0657, 0.8242], ["Ta", 0.5259, 0.6893, 0.9403], ["Ca", 0.4439, 0.1086, 0.6681], ["O", 0.6872, 0.2358, 0.685], ["O", 0.1036, 0.7637, 0.7448], ["O", 0.8447, 0.1603, 0.9636], ["O", 0.1208, 0.6545, 0.9064], ["O", 0.8444, 0.1827, 0.6286], ["O", 0.3291, 0.4242, 0.8122], ["O", 0.0485, 0.9297, 0.855], ["O", 0.6413, 0.6244, 0.9162], ["O", 0.6796, 0.3241, 0.9652], ["Ta", 0.3493, 0.3626, 0.6585], ["O", 0.9805, 0.5, 0.6293], ["O", 0.1521, 0.8185, 0.6286], ["O", 0.979, 0.3252, 0.8551], ["O", 0.0073, 0.0357, 0.9623], ["O", 0.3836, 0.6275, 0.9093], ["Ta", 0.755, 0.382, 0.7183], ["O", 0.484, 0.0039, 0.9644], ["O", 0.5364, 0.0478, 0.8027], ["O", 0.2728, 1.0, 0.7033], ["O", 0.8591, 0.4979, 0.6785], ["O", 0.4812, 0.3528, 0.6824], ["O", 0.1726, 0.2436, 0.9104], ["O", 0.1923, 0.2343, 0.8493], ["Ta", 0.8831, 0.3844, 0.8849], ["O", 0.1332, 0.4814, 0.803], ["Ta", 0.8207, 0.3279, 0.6544], ["O", 0.976, 0.3113, 0.6732], ["O", 0.9212, 0.5573, 0.8589], ["O", 0.3833, 0.8614, 0.8569], ["O", 0.765, 0.9939, 0.7432], ["Ta", 0.3046, 0.7265, 0.8913], ["O", 0.8637, 0.1643, 0.7867], ["O", 0.5456, 0.9427, 0.6944], ["O", 0.4355, 0.2841, 0.783], ["O", 0.0521, 0.2629, 0.735], ["O", 0.4984, 0.1762, 0.9189], ["Ta", 0.1601, 0.4087, 0.8381], ["O", 0.8453, 0.6574, 0.9649], ["O", 0.9388, 0.7797, 0.9145], ["O", 0.3691, 0.6756, 0.9647], ["O", 0.3392, 0.5031, 0.6813], ["O", 0.4852, 0.989, 0.6309], ["O", 0.2804, 0.546, 0.7466], ["O", 0.8551, 0.6653, 0.6285], ["Ta", 0.981, 0.65, 0.938], ["O", 0.3409, 0.1908, 0.6307], ["O", 0.5271, 0.613, 0.773], ["O", 0.3906, 0.8896, 0.9148], ["Ca", 0.4765, 0.5142, 0.7222], ["O", 0.2168, 0.0177, 0.9045], ["Ta", 0.3469, 0.902, 0.8205], ["Ta", 0.0295, 0.6803, 0.6565], ["Ca", 0.4229, 0.7736, 0.6585], ["O", 0.9311, 0.4572, 0.735], ["O", 0.975, 0.7848, 0.6832], ["Ta", 0.702, 0.1885, 0.7825], ["O", 0.6314, 0.7296, 0.7009], ["O", 0.9357, 0.2849, 0.9143], ["O", 0.6538, 0.8616, 0.913], ["O", 0.1376, 0.7754, 0.8213], ["O", 0.3249, 0.1498, 0.9646], ["O", 0.9333, 0.0203, 0.8996], ["O", 0.8416, 0.4892, 0.9159], ["Ca", 0.6012, 0.4074, 0.9326], ["Ta", 0.1194, 0.0859, 0.8818], ["O", 0.9932, 0.0169, 0.6281], ["Ta", 0.3467, 0.0277, 0.9361], ["Ta", 0.9681, 0.1104, 0.7573], ["O", 0.2536, 0.573, 0.8592], ["O", 0.2955, 0.6304, 0.6261]]}, "structure_after_r2scan": {"lattice_angstrom": [[9.228, 5.328, 0.0], [-9.228, 5.328, 0.0], [0.0, 0.0, 46.214]], "sites_fractional": [["Si", 0.9982, 0.5004, 0.5924], ["Si", 0.1651, 0.8327, 0.5926], ["Si", 0.997, 0.0, 0.5924], ["Si", 0.1661, 0.3316, 0.5926], ["Si", 0.3258, 0.6592, 0.5928], ["Si", 0.3326, 0.1684, 0.5949], ["Si", 0.4981, 0.4986, 0.5929], ["Si", 0.6589, 0.8285, 0.5954], ["Si", 0.4946, 0.9945, 0.5955], ["Si", 0.6653, 0.3297, 0.592], ["Si", 0.8356, 0.6653, 0.5932], ["Si", 0.8306, 0.1646, 0.592], ["C", 0.1623, 0.6656, 0.5788], ["C", 0.3317, 0.0008, 0.5809], ["C", 0.1656, 0.1652, 0.5795], ["C", 0.3319, 0.4958, 0.5789], ["C", 0.4954, 0.8298, 0.5802], ["C", 0.4995, 0.3322, 0.58], ["C", 0.6668, 0.6654, 0.5807], ["C", 0.8281, 0.9966, 0.5801], ["C", 0.6629, 0.1619, 0.5798], ["C", 0.8314, 0.4978, 0.5791], ["C", 0.9988, 0.8339, 0.5797], ["C", 0.9993, 0.3334, 0.5799], ["Si", 0.1658, 0.6665, 0.5383], ["Si", 0.3331, 0.0003, 0.5393], ["Si", 0.167, 0.1663, 0.5387], ["Si", 0.3333, 0.4991, 0.5384], ["Si", 0.4994, 0.833, 0.5393], ["Si", 0.4997, 0.3329, 0.5388], ["Si", 0.6666, 0.6665, 0.5392], ["Si", 0.8315, 0.9989, 0.5389], ["Si", 0.6654, 0.1649, 0.5387], ["Si", 0.8329, 0.4997, 0.5384], ["Si", 0.9998, 0.8336, 0.5386], ["Si", 0.0002, 0.3337, 0.5385], ["C", 0.1667, 0.5, 0.525], ["C", 0.3333, 0.8333, 0.525], ["C", 0.1667, 1.0, 0.525], ["C", 0.3333, 0.3333, 0.525], ["C", 0.5, 0.6667, 0.525], ["C", 0.5, 0.1667, 0.525], ["C", 0.6667, 0.5, 0.525], ["C", 0.8333, 0.8333, 0.525], ["C", 0.6667, 1.0, 0.525], ["C", 0.8333, 0.3333, 0.525], ["C", 0.0, 0.6667, 0.525], ["C", 0.0, 0.1667, 0.525], ["Si", 0.1667, 0.5, 0.484], ["Si", 0.3333, 0.8333, 0.484], ["Si", 0.1667, 1.0, 0.484], ["Si", 0.3333, 0.3333, 0.484], ["Si", 0.5, 0.6667, 0.484], ["Si", 0.5, 0.1667, 0.484], ["Si", 0.6667, 0.5, 0.484], ["Si", 0.8333, 0.8333, 0.484], ["Si", 0.6667, 1.0, 0.484], ["Si", 0.8333, 0.3333, 0.484], ["Si", 0.0, 0.6667, 0.484], ["Si", 0.0, 0.1667, 0.484], ["C", 0.1667, 0.6667, 0.4704], ["C", 0.3333, 0.0, 0.4704], ["C", 0.1667, 0.1667, 0.4704], ["C", 0.3333, 0.5, 0.4704], ["C", 0.5, 0.8333, 0.4704], ["C", 0.5, 0.3333, 0.4704], ["C", 0.6667, 0.6667, 0.4704], ["C", 0.8333, 0.0, 0.4704], ["C", 0.6667, 0.1667, 0.4704], ["C", 0.8333, 0.5, 0.4704], ["C", 0.0, 0.8333, 0.4704], ["C", 0.0, 0.3333, 0.4704], ["Si", 0.1667, 0.6667, 0.4295], ["Si", 0.3333, 0.0, 0.4295], ["Si", 0.1667, 0.1667, 0.4295], ["Si", 0.3333, 0.5, 0.4295], ["Si", 0.5, 0.8333, 0.4295], ["Si", 0.5, 0.3333, 0.4295], ["Si", 0.6667, 0.6667, 0.4295], ["Si", 0.8333, 0.0, 0.4295], ["Si", 0.6667, 0.1667, 0.4295], ["Si", 0.8333, 0.5, 0.4295], ["Si", 0.0, 0.8333, 0.4295], ["Si", 0.0, 0.3333, 0.4295], ["C", 1.0, 0.5, 0.416], ["C", 0.1667, 0.8333, 0.416], ["C", 0.0, 0.0, 0.416], ["C", 0.1667, 0.3333, 0.416], ["C", 0.3333, 0.6667, 0.416], ["C", 0.3333, 0.1667, 0.416], ["C", 0.5, 0.5, 0.416], ["C", 0.6667, 0.8333, 0.416], ["C", 0.5, 1.0, 0.416], ["C", 0.6667, 0.3333, 0.416], ["C", 0.8333, 0.6667, 0.416], ["C", 0.8333, 0.1667, 0.416], ["Si", 1.0, 0.5, 0.3751], ["Si", 0.1667, 0.8333, 0.3751], ["Si", 0.0, 0.0, 0.3751], ["Si", 0.1667, 0.3333, 0.3751], ["Si", 0.3333, 0.6667, 0.3751], ["Si", 0.3333, 0.1667, 0.3751], ["Si", 0.5, 0.5, 0.3751], ["Si", 0.6667, 0.8333, 0.3751], ["Si", 0.5, 1.0, 0.3751], ["Si", 0.6667, 0.3333, 0.3751], ["Si", 0.8333, 0.6667, 0.3751], ["Si", 0.8333, 0.1667, 0.3751], ["C", 0.1667, 0.6667, 0.3614], ["C", 0.3333, 0.0, 0.3614], ["C", 0.1667, 0.1667, 0.3614], ["C", 0.3333, 0.5, 0.3614], ["C", 0.5, 0.8333, 0.3614], ["C", 0.5, 0.3333, 0.3614], ["C", 0.6667, 0.6667, 0.3614], ["C", 0.8333, 0.0, 0.3614], ["C", 0.6667, 0.1667, 0.3614], ["C", 0.8333, 0.5, 0.3614], ["C", 0.0, 0.8333, 0.3614], ["C", 0.0, 0.3333, 0.3614], ["H", 0.1667, 0.6667, 0.3383], ["H", 0.3333, 0.0, 0.3383], ["H", 0.1667, 0.1667, 0.3383], ["H", 0.3333, 0.5, 0.3383], ["H", 0.5, 0.8333, 0.3383], ["H", 0.5, 0.3333, 0.3383], ["H", 0.6667, 0.6667, 0.3383], ["H", 0.8333, 0.0, 0.3383], ["H", 0.6667, 0.1667, 0.3383], ["H", 0.8333, 0.5, 0.3383], ["H", 0.0, 0.8333, 0.3383], ["H", 0.0, 0.3333, 0.3383], ["Si", 0.0019, 0.5034, 0.0002], ["Si", 0.1677, 0.8342, 0.9982], ["Si", 0.0016, 0.0059, 0.9982], ["Si", 0.1673, 0.3367, 0.0008], ["Si", 0.3404, 0.6702, 0.9996], ["Si", 0.3334, 0.1665, 0.0001], ["Si", 0.5021, 0.5027, 0.9998], ["Si", 0.6693, 0.8357, 0.0018], ["Si", 0.4994, 0.002, 1.0], ["Si", 0.6713, 0.3315, 0.9993], ["Si", 0.8349, 0.6649, 0.0004], ["Si", 0.8343, 0.1662, 0.9994], ["C", 0.1715, 0.6699, 0.0125], ["C", 0.3319, 0.9995, 0.0134], ["C", 0.168, 0.1693, 0.0131], ["C", 0.335, 0.5014, 0.0133], ["C", 0.5022, 0.8367, 0.0139], ["C", 0.5019, 0.3346, 0.0123], ["C", 0.669, 0.6672, 0.0137], ["C", 0.8363, 0.0018, 0.0136], ["C", 0.6681, 0.1648, 0.0135], ["C", 0.8352, 0.5004, 0.0142], ["C", 0.0019, 0.8369, 0.0117], ["C", 0.9999, 0.3353, 0.0132], ["Si", 0.1679, 0.6677, 0.054], ["Si", 0.3326, 0.9993, 0.0543], ["Si", 0.1666, 0.1668, 0.0542], ["Si", 0.3335, 0.5, 0.0544], ["Si", 0.5001, 0.8342, 0.0546], ["Si", 0.5003, 0.3337, 0.0539], ["Si", 0.6672, 0.6662, 0.0545], ["Si", 0.8341, 0.0004, 0.0544], ["Si", 0.6671, 0.166, 0.0543], ["Si", 0.8335, 0.4997, 0.0545], ["Si", 0.0006, 0.8344, 0.0537], ["Si", 0.9993, 0.3336, 0.0543], ["C", 0.1667, 0.5, 0.068], ["C", 0.3333, 0.8333, 0.068], ["C", 0.1667, 1.0, 0.068], ["C", 0.3333, 0.3333, 0.068], ["C", 0.5, 0.6667, 0.068], ["C", 0.5, 0.1667, 0.068], ["C", 0.6667, 0.5, 0.068], ["C", 0.8333, 0.8333, 0.068], ["C", 0.6667, 1.0, 0.068], ["C", 0.8333, 0.3333, 0.068], ["C", 0.0, 0.6667, 0.068], ["C", 0.0, 0.1667, 0.068], ["Si", 0.1667, 0.5, 0.109], ["Si", 0.3333, 0.8333, 0.109], ["Si", 0.1667, 1.0, 0.109], ["Si", 0.3333, 0.3333, 0.109], ["Si", 0.5, 0.6667, 0.109], ["Si", 0.5, 0.1667, 0.109], ["Si", 0.6667, 0.5, 0.109], ["Si", 0.8333, 0.8333, 0.109], ["Si", 0.6667, 1.0, 0.109], ["Si", 0.8333, 0.3333, 0.109], ["Si", 0.0, 0.6667, 0.109], ["Si", 0.0, 0.1667, 0.109], ["C", 0.1667, 0.6667, 0.1226], ["C", 0.3333, 0.0, 0.1226], ["C", 0.1667, 0.1667, 0.1226], ["C", 0.3333, 0.5, 0.1226], ["C", 0.5, 0.8333, 0.1226], ["C", 0.5, 0.3333, 0.1226], ["C", 0.6667, 0.6667, 0.1226], ["C", 0.8333, 0.0, 0.1226], ["C", 0.6667, 0.1667, 0.1226], ["C", 0.8333, 0.5, 0.1226], ["C", 0.0, 0.8333, 0.1226], ["C", 0.0, 0.3333, 0.1226], ["Si", 0.1667, 0.6667, 0.1635], ["Si", 0.3333, 0.0, 0.1635], ["Si", 0.1667, 0.1667, 0.1635], ["Si", 0.3333, 0.5, 0.1635], ["Si", 0.5, 0.8333, 0.1635], ["Si", 0.5, 0.3333, 0.1635], ["Si", 0.6667, 0.6667, 0.1635], ["Si", 0.8333, 0.0, 0.1635], ["Si", 0.6667, 0.1667, 0.1635], ["Si", 0.8333, 0.5, 0.1635], ["Si", 0.0, 0.8333, 0.1635], ["Si", 0.0, 0.3333, 0.1635], ["C", 1.0, 0.5, 0.177], ["C", 0.1667, 0.8333, 0.177], ["C", 0.0, 0.0, 0.177], ["C", 0.1667, 0.3333, 0.177], ["C", 0.3333, 0.6667, 0.177], ["C", 0.3333, 0.1667, 0.177], ["C", 0.5, 0.5, 0.177], ["C", 0.6667, 0.8333, 0.177], ["C", 0.5, 1.0, 0.177], ["C", 0.6667, 0.3333, 0.177], ["C", 0.8333, 0.6667, 0.177], ["C", 0.8333, 0.1667, 0.177], ["Si", 1.0, 0.5, 0.2179], ["Si", 0.1667, 0.8333, 0.2179], ["Si", 0.0, 0.0, 0.2179], ["Si", 0.1667, 0.3333, 0.2179], ["Si", 0.3333, 0.6667, 0.2179], ["Si", 0.3333, 0.1667, 0.2179], ["Si", 0.5, 0.5, 0.2179], ["Si", 0.6667, 0.8333, 0.2179], ["Si", 0.5, 1.0, 0.2179], ["Si", 0.6667, 0.3333, 0.2179], ["Si", 0.8333, 0.6667, 0.2179], ["Si", 0.8333, 0.1667, 0.2179], ["C", 0.1667, 0.6667, 0.2316], ["C", 0.3333, 0.0, 0.2316], ["C", 0.1667, 0.1667, 0.2316], ["C", 0.3333, 0.5, 0.2316], ["C", 0.5, 0.8333, 0.2316], ["C", 0.5, 0.3333, 0.2316], ["C", 0.6667, 0.6667, 0.2316], ["C", 0.8333, 0.0, 0.2316], ["C", 0.6667, 0.1667, 0.2316], ["C", 0.8333, 0.5, 0.2316], ["C", 0.0, 0.8333, 0.2316], ["C", 0.0, 0.3333, 0.2316], ["H", 0.1667, 0.6667, 0.2547], ["H", 0.3333, 0.0, 0.2547], ["H", 0.1667, 0.1667, 0.2547], ["H", 0.3333, 0.5, 0.2547], ["H", 0.5, 0.8333, 0.2547], ["H", 0.5, 0.3333, 0.2547], ["H", 0.6667, 0.6667, 0.2547], ["H", 0.8333, 0.0, 0.2547], ["H", 0.6667, 0.1667, 0.2547], ["H", 0.8333, 0.5, 0.2547], ["H", 0.0, 0.8333, 0.2547], ["H", 0.0, 0.3333, 0.2547], ["O", 0.0093, 0.5263, 0.9648], ["Ca", 0.0192, 0.5921, 0.7792], ["O", 0.0161, 0.9763, 0.7362], ["Ca", 0.6725, 0.1058, 0.9277], ["O", 0.1691, 0.6797, 0.6789], ["O", 0.5095, 0.5216, 0.9638], ["O", 0.6734, 0.2106, 0.7431], ["Ca", 0.135, 0.4778, 0.7065], ["O", 0.8526, 0.0132, 0.6796], ["O", 0.7077, 0.2463, 0.8798], ["Ta", 0.6997, 0.9204, 0.7061], ["O", 0.1226, 0.1385, 0.786], ["O", 0.6774, 0.4798, 0.7339], ["O", 0.6652, 0.8302, 0.9664], ["O", 0.1623, 0.8306, 0.9612], ["O", 0.7725, 0.3697, 0.7947], ["O", 0.8679, 0.671, 0.805], ["Ta", 0.9533, 0.7256, 0.8404], ["O", 0.4916, 0.4935, 0.629], ["Ta", 0.101, 0.8796, 0.7167], ["Ca", 0.6961, 0.673, 0.6567], ["Ca", 0.6562, 0.5006, 0.7842], ["O", 0.6465, 0.8152, 0.6305], ["O", 0.7856, 0.7327, 0.8603], ["O", 0.6798, 0.3226, 0.6279], ["Ta", 0.3523, 0.5822, 0.783], ["O", 0.3674, 0.7613, 0.7946], ["Ta", 0.291, 0.2155, 0.8075], ["Ta", 0.7893, 0.7973, 0.898], ["O", 0.1537, 0.3343, 0.9648], ["Ta", 0.0055, 0.1553, 0.6553], ["Ta", 0.0249, 0.1966, 0.939], ["O", 0.162, 0.3165, 0.6286], ["O", 0.1692, 0.1956, 0.676], ["O", 0.3174, 0.0651, 0.8231], ["Ta", 0.5279, 0.69, 0.9404], ["Ca", 0.4466, 0.1113, 0.6672], ["O", 0.6903, 0.2354, 0.6847], ["O", 0.1083, 0.7628, 0.7444], ["O", 0.8472, 0.1621, 0.9638], ["O", 0.1268, 0.6611, 0.9068], ["O", 0.8447, 0.181, 0.6284], ["O", 0.3326, 0.4245, 0.8121], ["O", 0.0552, 0.929, 0.8547], ["O", 0.6402, 0.6227, 0.9156], ["O", 0.6806, 0.3224, 0.9652], ["Ta", 0.3492, 0.3599, 0.6578], ["O", 0.9818, 0.4997, 0.6293], ["O", 0.1537, 0.8187, 0.6285], ["O", 0.9816, 0.3247, 0.8549], ["O", 0.0071, 0.0353, 0.9624], ["O", 0.3863, 0.6301, 0.909], ["Ta", 0.7612, 0.3827, 0.7177], ["O", 0.4851, 0.0043, 0.9645], ["O", 0.5431, 0.0478, 0.8022], ["O", 0.2788, 0.0023, 0.7033], ["O", 0.8618, 0.497, 0.6784], ["O", 0.481, 0.3488, 0.6818], ["O", 0.1703, 0.2413, 0.9101], ["O", 0.198, 0.235, 0.8491], ["Ta", 0.8858, 0.3843, 0.8849], ["O", 0.1394, 0.4833, 0.803], ["Ta", 0.8224, 0.3267, 0.6538], ["O", 0.9781, 0.3106, 0.673], ["O", 0.9267, 0.5581, 0.8587], ["O", 0.3902, 0.8625, 0.8561], ["O", 0.767, 0.9877, 0.7439], ["Ta", 0.3093, 0.7305, 0.8911], ["O", 0.8725, 0.1657, 0.7866], ["O", 0.5474, 0.9369, 0.6953], ["O", 0.4405, 0.2875, 0.7828], ["O", 0.0492, 0.2584, 0.7338], ["O", 0.4997, 0.1791, 0.919], ["Ta", 0.1632, 0.4085, 0.8383], ["O", 0.8456, 0.6559, 0.9648], ["O", 0.9384, 0.7787, 0.9148], ["O", 0.3706, 0.6758, 0.9645], ["O", 0.3402, 0.4991, 0.6813], ["O", 0.487, 0.9907, 0.6305], ["O", 0.2844, 0.5366, 0.7465], ["O", 0.8556, 0.6649, 0.6286], ["Ta", 0.9856, 0.652, 0.9385], ["O", 0.3411, 0.1906, 0.6304], ["O", 0.5327, 0.6139, 0.7735], ["O", 0.397, 0.8943, 0.9143], ["Ca", 0.479, 0.5086, 0.7216], ["O", 0.2177, 0.0167, 0.905], ["Ta", 0.3529, 0.9021, 0.8197], ["Ta", 0.0304, 0.6807, 0.6561], ["Ca", 0.428, 0.7812, 0.6572], ["O", 0.9371, 0.4592, 0.7345], ["O", 0.9774, 0.7855, 0.6831], ["Ta", 0.7096, 0.1875, 0.7819], ["O", 0.637, 0.7259, 0.7013], ["O", 0.9346, 0.2818, 0.9141], ["O", 0.6561, 0.861, 0.9128], ["O", 0.1435, 0.7754, 0.821], ["O", 0.3244, 0.1485, 0.9646], ["O", 0.9337, 0.0159, 0.8979], ["O", 0.8476, 0.4907, 0.9158], ["Ca", 0.6078, 0.4113, 0.9328], ["Ta", 0.1224, 0.0854, 0.8817], ["O", 0.9933, 0.015, 0.628], ["Ta", 0.3501, 0.0296, 0.9363], ["Ta", 0.9714, 0.1079, 0.7567], ["O", 0.2563, 0.5725, 0.8595], ["O", 0.2983, 0.6317, 0.6263]]}, "definitions": "The barrier for holes is the channel's valence edge less the insulator's, and that for electrons is the insulator's conduction edge less the channel's. By our own rule, the glass's valence edge passes over one filled level for every 20 anions, which in oxides usually puts it 0.2 to 0.7 eV under the highest, and with nitrogen can put it further. Its conduction edge passes over up to as many empty levels that are spread over fewer than ten atoms.", "run_times": ["r²SCAN and HSE06 on the channel's crystal (8 atoms): 8 s on 16 vCPUs (Intel Xeon).", "melt, quench and vibrations of the glass with PET-MAD, 6 runs (104 atoms): 1,608 to 1,800 s each on 4 vCPUs (AMD EPYC).", "r²SCAN relaxation of the glass in the DFT code, 6 runs (104 atoms): 127 to 1,175 s each on 16 vCPUs (AMD EPYC, Intel Xeon).", "levels of the glass in the DFT code, once with HSE06 and twice with dielectric-dependent PBE0, 6 runs (104 atoms): 307 to 960 s each on 16 vCPUs (AMD EPYC, Intel Xeon).", "melt and quench of the insulator on the channel with PET-MAD, 10 runs (275 atoms): 1,009 to 2,356 s each on 16 vCPUs (AMD EPYC).", "r²SCAN relaxation of the stack in the DFT code, 10 runs (371 atoms): 223 to 1,055 s each on 16 vCPUs (AMD EPYC, Intel Xeon)."]}